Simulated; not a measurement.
{"formula": "PdSbF6", "space_group": "Fm-3m", "property": "electric field gradients and quadrupole couplings", "method": {"name": "r²SCAN", "program": "dft", "known_error": "In our tests on 74 crystals, none a known magnet or with a U, 83 quadrupole couplings lay typically 10% from the measured ones, but small ones can be far off, and in four salts with nearly degenerate d orbitals Fe's Mössbauer splittings were mostly 1.6 to 3 times too large."}, "notes": ["The gradients are for atoms at rest. Vzz is the tensor's principal value of largest size.", "Spin–orbit coupling is left out, which can move the gradients at and beside Sb. In our tests it moved some heavy elements' by next to nothing, and Bi's in Bi₂Se₃ by over half.", "The gradients are those of the magnetic state, whose order, uneven filling of the orbitals or slight distortion can give a site a gradient or an asymmetry that the structure's symmetry forbids. Where it makes a site's atoms differ, the largest is given.", "The remaining notes are on the crystal's structure and ground state.", "Without a U, r²SCAN can turn an insulating oxide or halide with moments into a metal.", "r²SCAN can give a metal moments that are too large, or that the real one lacks, and can choose the wrong order."], "structure": {"cell": {"a": 8.4}, "sites": [["Pd", "4a", 0, 0, 0], ["Sb", "4b", 0.5, 0.5, 0.5], ["F", "24e", 0.2678, 0, 0]], "relaxed_in": "r²SCAN", "starting_structure": "a calculated one from the Alexandria database"}, "values": {"sites": {"Pd": {"Vzz_1e21_V_per_m2": 0.0}, "Sb": {"Vzz_1e21_V_per_m2": 0.0}, "F": {"Vzz_1e21_V_per_m2": 18.4, "asymmetry": 0.0, "Vzz_axis": "along ⟨100⟩ (towards a neighbouring Sb)"}}}, "ground_state": {"method": "r²SCAN", "program": "dft", "energy_above_hull_meV_per_atom": 96, "magnetic_order": "ferromagnetic"}, "notes_on_the_results": {"notes": ["Among the atoms of F, Vzz lies along 3 different directions.", "By Löwdin's projections, F's p orbital along the axis of Vzz holds 1.71 electrons, and the two across it 1.96 each on average. These counts move charge from anions to cations, so they compare only between sites with like neighbours, and to about 0.03 electron. In our tests such counts followed large changes of a gradient, but not always those of about 10%."]}, "run_times": {"this_property": ["r²SCAN single point with electric field gradients (8 atoms, 14×14×14 k-mesh, spin-polarised): 20 s on 16 vCPUs (AMD EPYC).", "r²SCAN single point with electric field gradients (8 atoms, 11×11×11 k-mesh, spin-polarised): 26 s on 4 vCPUs (AMD EPYC).", "r²SCAN single point (8 atoms, 9×9×9 k-mesh, spin-polarised): 22 s on 4 vCPUs (AMD EPYC).", "Together these used 8.5 vCPU-minutes."]}}